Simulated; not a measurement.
{"reaction": "SnMe3(NHEt) → SnMe3 + NHEt", "what": "Loss of NHEt from (ethylamido)trimethyltin as a radical, in the gas", "ligands": {"Me": "methyl", "NHEt": "ethylamido"}, "about": "Each species is calculated as one uncharged molecule in vacuum, in its lowest form found, whatever its form in a real solid, liquid or vapour. Molecules are chosen to fill series, and some have never been made.", "series": ["Loss of NHEt from MMe3(NHEt) as a radical, in the gas", "Loss of X from SnMe3X as a radical, in the gas"], "method": {"program": "The DFT code, in Gaussian basis sets, with all electrons and scalar relativity (X2C).", "structures": "Shapes, conformers and spins were searched with the learned potential OrbMol-v2. The lowest few of each spin were then relaxed in PBE0-D3(BJ), which also gave the harmonic vibrations. That used x2c-TZVPPall on C and H, and the energies' basis on other atoms.", "energies": "Single points on those structures, each with a search for lower electronic states, in x2c-TZVPPall (quadruple zeta from K on) with added diffuse functions, and with no counterpoise correction. Open shells are unrestricted, and so is a singlet where that lowers it. Each species has the spin that is lowest in ωB97M-V, which is the main method. ωB97M(2) is a double hybrid.", "CCSD(T)": "On restricted Hartree–Fock orbitals, in x2c-TZVPPall, plus MP2's change on going to x2c-QZVPPall with added diffuse functions. Hf to Hg instead have cc-pwCVTZ-PP and cc-pwCVQZ-PP, with core potentials. The valence is correlated, with any shells just under it, and the rest is frozen. It isn't extrapolated to a complete basis.", "thermal_terms": "An ideal gas at 1 bar, of rigid rotors with PBE0-D3(BJ)'s unscaled harmonic vibrations. The entropy of modes under about 100 cm⁻¹ is damped by Grimme's formula. Only one conformer counts, so entropies and free energies of floppy molecules are rough. All the methods share these terms, and the spin–orbit shift.", "charges_and_bond_orders": "Intrinsic charges and spin populations come from the DFT code's own form of intrinsic atomic orbitals, and bond orders are Wiberg–Mayer indices in similar orbitals.", "spin_orbit_coupling": "Its shift is that of self-consistent two-component PBE0, in a triple-zeta basis with spin–orbit core potentials on heavy atoms. A light degenerate radical has its first-order lowering instead, and a free F, Cl or Br atom has its hydride's shift plus that lowering (an atom's from the DFT code's built-in PBE atom)."}, "check_against_measurements": "This reaction counts as unchecked, as the check had too few cases like it. On 36 measured main-group bond enthalpies (nearly all to H, halogens or alkyls, and none of them to Ga or In), ωB97M-V is off by a mean of 10 kJ/mol (3.1%), and passes the marks that were set beforehand.", "check_of_the_search": "Of 139 random reactions that were searched again, with 2.5 times the effort and other random starts, 0 of 263 species and 2 of 32 saddles came out over 4 kJ/mol lower. The largest fall in a barrier was 41 kJ/mol (13%). The reaction enthalpies moved by a mean of 0.1 kJ/mol (0.04%). That leaves out 1 whose repeat hadn't ended.", "products_less_reactants": {"enthalpy_at_298_K_kJ_per_mol": {"ωB97M-V": 290.7, "PBE0-D3(BJ)": 277.8, "r²SCAN-D4": 264.3, "ωB97M(2)": 298.8, "CCSD(T)": 298.0}, "agreement": "The 5 values agree on its sign. They span 34 kJ/mol, or 12% of ωB97M-V's.", "its_parts_kJ_per_mol": {"ωB97M-V electronic energy": 303.9, "spin–orbit shift": -0.4, "PBE0-D3(BJ) zero-point energy": -14.0, "heating to 298 K": 1.1}, "PBE0-D3(BJ)_entropy_at_298_K_J_per_mol_K": 169, "ωB97M-V_Gibbs_energy_at_1_bar_kJ_per_mol": {"298 K": 240, "500 K": 204, "700 K": 168}, "D3(BJ)_dispersion's_part_of_PBE0's_value_kJ_per_mol": 13.3}, "the_broken_bond_in_PBE0-D3(BJ)": {"ligand": "NHEt", "distances_Å": {"Sn–N": 2.04}, "bond_order": 0.82, "relaxed_force_constant_N_per_m": 254, "ligand's_intrinsic_charge_e": -0.39, "ligand's_Bader_charge_e": -0.57, "electronic_energy_to_part_the_unrelaxed_fragments_kJ_per_mol": 300, "their_relaxation_afterwards_kJ_per_mol": {"the rest": -4, "the ligand": -7}}, "ceilings_on_the_rate": {"method": "A rough ceiling, as no path was searched: the equilibrium constant, times the rate at which the two products would rejoin if every collision of hard spheres 5 Å across did so, and at most kT/h. A barrier to rejoining, a change of spin or the need to line up makes the real rate lower, perhaps by powers of ten. It's the forward rate alone, in the high-pressure limit, so a small molecule at a reactor's pressure can be far slower, and a surface far faster. The rates aren't checked against measurements, and an error of 10 kJ/mol changes one 8-fold at 300 °C. The methods share their entropies, whose error can be tenfold too, and isn't in the spread.", "200 °C": {"log10_of_the_rate_per_s": {"ωB97M-V": -13.2, "PBE0-D3(BJ)": -11.8, "r²SCAN-D4": -10.3, "ωB97M(2)": -14.1, "CCSD(T)": -14.0}, "spread_across_methods_in_powers_of_ten": 3.8, "in_ωB97M-V": {"set_by": "the products' parting", "ΔH_kJ_per_mol": 289, "log10_of_the_prefactor_of_exp(−ΔH/RT)_per_s": 18.7}}, "300 °C": {"log10_of_the_rate_per_s": {"ωB97M-V": -7.6, "PBE0-D3(BJ)": -6.4, "r²SCAN-D4": -5.2, "ωB97M(2)": -8.4, "CCSD(T)": -8.3}, "spread_across_methods_in_powers_of_ten": 3.1, "in_ωB97M-V": {"set_by": "the products' parting", "ΔH_kJ_per_mol": 288, "log10_of_the_prefactor_of_exp(−ΔH/RT)_per_s": 18.6}}, "400 °C": {"log10_of_the_rate_per_s": {"ωB97M-V": -3.7, "PBE0-D3(BJ)": -2.7, "r²SCAN-D4": -1.6, "ωB97M(2)": -4.3, "CCSD(T)": -4.2}, "spread_across_methods_in_powers_of_ten": 2.7, "in_ωB97M-V": {"set_by": "the products' parting", "ΔH_kJ_per_mol": 287, "log10_of_the_prefactor_of_exp(−ΔH/RT)_per_s": 18.6}}}, "species": [{"species": "SnMe3(NHEt)", "name": "(ethylamido)trimethyltin", "formula": "C5H15NSn", "spin": "singlet", "starts_relaxed": {"by the learned potential": 32, "by DFT, until clearly higher": 3}, "in_PBE0-D3(BJ)": {"bonds_to_the_centre": [{"ligand": "Me", "count": 1, "distances_Å": {"Sn–C": 2.154}, "bond_order": 0.83, "relaxed_force_constant_N_per_m": 204, "ligand's_intrinsic_charge_e": -0.31}, {"ligand": "Me", "count": 2, "distances_Å": {"Sn–C": 2.14}, "bond_order": 0.88, "relaxed_force_constant_N_per_m": 217, "ligand's_intrinsic_charge_e": -0.29}, {"ligand": "NHEt", "count": 1, "distances_Å": {"Sn–N": 2.04}, "bond_order": 0.82, "relaxed_force_constant_N_per_m": 254, "ligand's_intrinsic_charge_e": -0.39}], "angles_degrees": {"C–Sn–C": [110, 111, 113], "C–Sn–N": [104, 105, 113]}, "centre's_charge_e": {"intrinsic": 1.28, "Bader": 1.75}, "dipole_moment_D": 0.79, "highest_filled_level_eV": -6.07, "orbital_gap_eV": 5.69, "zero_point_energy_kJ_per_mol": 498.3, "entropy_at_298_K_J_per_mol_K": 479, "strongest_harmonic_infrared_bands_[cm⁻¹,km/mol]": [[472, 70], [777, 154], [1150, 88], [3003, 67], [3111, 81]], "atoms_Å": "Sn 0.000 0.000 0.000; C -1.938 -0.906 0.253; H -1.942 -1.545 1.137; H -2.190 -1.512 -0.617; H -2.699 -0.134 0.374; C 0.637 0.938 1.815; H -0.080 1.703 2.113; H 1.609 1.406 1.668; H 0.714 0.205 2.618; C 1.397 -1.439 -0.750; H 1.570 -2.224 -0.014; H 1.013 -1.899 -1.661; H 2.343 -0.948 -0.975; C -1.743 1.047 -3.125; C -0.272 1.227 -2.780; N 0.016 1.497 -1.386; H -2.178 0.211 -2.571; H -2.311 1.945 -2.867; H -1.883 0.858 -4.192; H 0.140 2.036 -3.397; H 0.280 0.328 -3.074; H -0.438 2.346 -1.079"}}, {"species": "SnMe3", "name": "trimethyltin", "formula": "C3H9Sn", "spin": "doublet", "⟨S²⟩_in_ωB97M-V": 0.752, "starts_relaxed": {"by the learned potential": 16, "by DFT, until clearly higher": 1}, "in_PBE0-D3(BJ)": {"bonds_to_the_centre": [{"ligand": "Me", "count": 3, "distances_Å": {"Sn–C": 2.164}, "bond_order": 0.91, "relaxed_force_constant_N_per_m": 194, "ligand's_intrinsic_charge_e": -0.28}], "angles_degrees": {"C–Sn–C": [108]}, "centre's_charge_e": {"intrinsic": 0.84, "Bader": 1.14}, "centre's_intrinsic_spin_population": 0.81, "dipole_moment_D": 0.38, "highest_filled_level_eV": -5.3, "orbital_gap_eV": 2.93, "zero_point_energy_kJ_per_mol": 280.2, "entropy_at_298_K_J_per_mol_K": 373, "strongest_harmonic_infrared_bands_[cm⁻¹,km/mol]": [[513, 70], [776, 134], [3052, 39], [3145, 23], [3166, 16]], "atoms_Å": "Sn 0.000 0.000 0.000; C 1.465 -0.328 1.559; H 2.473 -0.183 1.174; H 1.284 0.391 2.361; H 1.377 -1.337 1.961; C -1.965 -0.223 0.880; H -2.063 0.494 1.698; H -2.096 -1.230 1.273; H -2.740 -0.026 0.140; C 0.196 2.050 -0.667; H -0.552 2.279 -1.426; H 0.046 2.709 0.191; H 1.188 2.225 -1.080"}}, {"species": "NHEt", "name": "ethylaminyl radical", "formula": "C2H6N", "smiles": "CC[NH]", "spin": "doublet", "⟨S²⟩_in_ωB97M-V": 0.754}], "run_times": ["search over shapes, conformers and spins, with the learned potential OrbMol-v2, 3 runs (9 to 22 atoms): 15 to 176 s each on 4 vCPUs (AMD EPYC, Intel Xeon).", "PBE0-D3(BJ) relaxations and vibrations, in the DFT code (22 atoms): 466 s on 8 vCPUs (AMD EPYC).", "single points in four functionals, with PBE0's charges and bond orders, in the DFT code (22 atoms): 160 s on 8 vCPUs (AMD EPYC).", "PBE0-D3(BJ) relaxations and vibrations, in the DFT code, 2 runs (9 to 13 atoms): 27 to 248 s each on 4 vCPUs (AMD EPYC).", "single points in four functionals, with PBE0's charges and bond orders, in the DFT code, 2 runs (9 to 13 atoms): 35 to 102 s each on 4 vCPUs (AMD EPYC).", "PBE0 single points without and with spin–orbit coupling, in the DFT code (22 atoms): 12 s on 8 vCPUs (AMD EPYC).", "CCSD(T) in a triple-zeta basis, and MP2 in a quadruple-zeta one, in the DFT code (22 atoms): 244 s on 32 vCPUs (AMD EPYC).", "PBE0 single points without and with spin–orbit coupling, in the DFT code, 2 runs (9 to 13 atoms): 22 to 35 s each on 4 vCPUs (AMD EPYC).", "CCSD(T) in a triple-zeta basis, and MP2 in a quadruple-zeta one, in the DFT code (13 atoms): 183 s on 16 vCPUs (AMD EPYC).", "CCSD(T) in a triple-zeta basis, and MP2 in a quadruple-zeta one, in the DFT code (9 atoms): 43 s on 8 vCPUs (AMD EPYC).", "PBE0-D3(BJ) single points of the two unrelaxed fragments, in the DFT code (13 atoms): 7 s on 8 vCPUs (AMD EPYC)."]}